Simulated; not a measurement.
{"formula": "Ba6RhN2Cl3", "space_group": "C2/m", "property": "Bader charges", "method": {"name": "r²SCAN+rVV10, with Bader's analysis of the density", "program": "our DFT code", "known_error": "In our tests on over 100 crystals, our DFT code's and VASP's mean charges of an element differed by 0.01 e in the median, and by about 0.3 e at most, in perchlorates, where our DFT code's match a calculation with all the electrons."}, "notes": ["A Bader charge is not an oxidation state: in a salt it's usually smaller, and in an alloy it also counts how the atoms share the space.", "Our own script averages the atoms' charges, and gives any maximum of the density on a bond between two like atoms of a non-metal or metalloid to those atoms.", "The remaining notes are on the crystal's structure and ground state.", "In our tests on compounds of Rh, Ir, Pd, Pt or Au with oxygen or a halogen, the gap in r²SCAN+rVV10 was typically 30 to 50% narrower than HSE06's, which may itself be too wide."], "structure": {"cell": {"a": 7.264, "b": 12.597, "c": 7.945, "beta": 107.89}, "sites": [["Ba", "4i", 0.2882, 0, 0.8014], ["Ba", "8j", 0.244, 0.1775, 0.1985], ["Rh", "2a", 0, 0, 0], ["N", "4g", 0, 0.3327, 0], ["Cl", "2d", 0, 0.5, 0.5], ["Cl", "4h", 0, 0.1629, 0.5]], "relaxed_in": "r²SCAN+rVV10", "starting_structure": "a calculated one from the Alexandria database"}, "values": {"mean_charges_e": {"Ba": 1.3, "Rh": -1.52, "N": -1.85, "Cl": -0.86}, "mean_basin_volumes_Å3": {"Ba": 27.8, "Rh": 34.6, "N": 21.4, "Cl": 34.0}}, "ground_state": {"method": "r²SCAN+rVV10", "program": "our DFT code", "energy_above_hull_meV_per_atom": 0, "magnetic_order": "none"}, "run_times": {"this_property": ["Our DFT code, r²SCAN+rVV10 single point with Bader charges (12 atoms, 108 k-points): 15 s on 16 vCPUs (Intel Xeon)."]}}